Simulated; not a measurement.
{"formula": "Cu2CdSiSe2S2", "space_group": "Fmm2", "property": "electronic permittivity and Born charges", "method": {"name": "HSE06 perturbation theory, with the ions held, on the structure from r²SCAN", "program": "dft", "known_error": "In our tests of HSE06 on 19 crystals without moments, the electronic permittivity was typically 2% from the measured one, and at worst 35% too low."}, "notes": ["Those differ slightly, which adds to the error of any difference between the runs, and can by itself fail a check.", "The indices and the reflectance, at normal incidence, hold well below the gap and above the vibrations, and the polarisability is by Clausius and Mossotti's relation. A single permittivity is a mean over directions, and the single index and the reflectance follow from the mean electronic permittivity. The principal indices are listed lowest first, and the birefringence is their spread.", "Tensors have x along a and y in the plane of a and b, and a Born tensor is that of the atom at its site's listed position, with a row for each direction of the field.", "The structure's stability wasn't tested in HSE06.", "The remaining notes are on the crystal's structure and ground state.", "r²SCAN puts Cu's and Ag's filled d levels too high, so such a compound's gap is typically 0.6 to 1.1 eV too narrow, and can close."], "caution": "Some of these results are doubtful; see the notes after them.", "structure": {"cell": {"a": 7.89, "b": 7.926, "c": 10.578}, "sites": [["Cu", "8b", 0.25, 0.25, 0], ["Cd", "4a", 0, 0, 0.2286], ["Si", "4a", 0, 0, 0.7305], ["Se", "8c", 0, 0.2241, 0.8669], ["S", "8d", 0.2169, 0, 0.6061]], "relaxed_in": "r²SCAN", "starting_structure": "a calculated one from the Open Quantum Materials Database"}, "values": {"electronic_permittivity": 6.64, "refractive_index": 2.58, "principal_refractive_indices": [2.537, 2.576, 2.617], "birefringence": 0.08, "reflectance_below_the_gap": 0.194, "electronic_polarisability_Å3_per_formula_unit": 25.8, "electronic_permittivity_tensor": [[6.44, 0, 0], [0, 6.85, 0], [0, 0, 6.63]], "born_charges_e": [{"site": "Cu", "mean": 0.85, "tensor": [[0.9, 0.13, 0], [-0.05, 0.76, 0], [0, 0, 0.89]]}, {"site": "Cd", "mean": 2.37, "tensor": [[2.62, 0, 0], [0, 2.62, 0], [0, 0, 1.85]]}, {"site": "Si", "mean": 2.8, "tensor": [[2.76, 0, 0], [0, 2.71, 0], [0, 0, 2.93]]}, {"site": "Se", "mean": -1.59, "tensor": [[-1.02, 0, 0], [0, -2.2, -0.23], [0, -0.23, -1.55]]}, {"site": "S", "mean": -1.84, "tensor": [[-2.57, 0, 0.36], [0, -1.23, 0], [0.34, 0, -1.73]]}]}, "ground_state": {"method": "r²SCAN", "program": "dft", "energy_above_hull_meV_per_atom": 15, "magnetic_order": "none"}, "notes_on_the_results": {"notes": ["The field's k-mesh was a little too coarse. So HSE06's response is corrected by two thirds of the change that r²SCAN shows from that mesh to a converged one, since HSE06's electronic permittivity changed by about that share in our tests. Uncorrected, the mean electronic permittivity is 6.45.", "Where the gap without exact exchange is narrow or closed, as it is here, HSE06's electronic permittivity can be far off."]}, "run_times": {"this_property": ["HSE06 single point (8 atoms, 4×4×4 k-mesh): 27 s on 16 vCPUs (AMD EPYC).", "HSE06 DFPT permittivity and Born charges with their ground state (8 atoms, 4×4×4 k-mesh): 14 min on 16 vCPUs (AMD EPYC).", "r²SCAN DFPT permittivity and Born charges with their ground state (8 atoms, 4×4×4 k-mesh): 4.0 min on 4 vCPUs (AMD EPYC).", "r²SCAN DFPT permittivity and Born charges with their ground state (8 atoms, 128 k-points, further k-points of its own for the field's response): 85 s on 16 vCPUs (AMD EPYC).", "Together these used 4.5 vCPU-hours."]}}